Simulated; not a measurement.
{"formula": "Cu2ZnSnS4", "space_group": "Pmn2_1", "property": "core-level shift in X-ray photoemission", "of": {"line": "Zn 2p", "reference": "zinc, in space group 194"}, "method": {"name": "r²SCAN without spin–orbit coupling, with a core electron taken out of one atom in a supercell of 32 atoms, and the valence electrons relaxed (ΔSCF). Our own script subtracts the reference crystal's result", "program": "VASP 6.6.1, with our DFT code and pydefect 0.10.1 for a charged supercell's images", "known_error": "In our tests on 31 lines of mostly covalent crystals with a gap and no oxygen or halogen, it missed the measured shifts by 0.3 eV on average, usually too high, and by about 0.9 in diamond, AlN and ZnS, while in ionic oxides most shifts were about 1 eV too high."}, "notes": ["The hole leaves the supercell charged. The screening part includes a correction of +0.27 eV for its periodic images, with the electrons' permittivity of 8.3 to 9.3 that our DFT code gives in r²SCAN.", "Counted from the valence band's top, as the known error's measurements of such crystals are too, a shift tells as much of that top as of the atom's charge. Counted from the Fermi level, as most spectra are, the line would lie higher by up to that top's real distance from the conduction band. The top is r²SCAN's, whose error differs between kinds of state, so a small shift between two crystals with unlike tops may be the functional's.", "A positive shift is a higher binding energy than the reference's. The initial-state part is from the level's depth in the ground state, and the screening part is positive where the hole is screened less well than in the reference. Satellites, vibrations and surfaces are left out.", "The level's depth is from the crystal's own cell, and the screening part from two runs of the supercell with the same settings, with the hole and without. There the hole's atom is a species of its own, and the others may have softer PAW files.", "The reference was calculated at its measured structure.", "The remaining notes are on the crystal's structure and ground state.", "A real form can lie above another if it is made at high pressure or temperature. DFT can also misrank two forms, as r²SCAN puts rutile above anatase, and hcp Co above bcc.", "r²SCAN puts Cu's and Ag's filled d levels too high, so such a compound's gap is typically 0.6 to 1.1 eV too narrow, and can close."], "caution": "The crystal's structure or ground state is in some doubt; see the notes after the results.", "structure": {"cell": {"a": 7.607, "b": 6.615, "c": 6.304}, "sites": [["Cu", "4b", 0.2508, 0.1683, 0], ["Zn", "2a", 0, 0.3341, 0.4953], ["Sn", "2a", 0, 0.664, 0.9957], ["S", "2a", 0, 0.3177, 0.867], ["S", "2a", 0, 0.671, 0.383], ["S", "4b", 0.2432, 0.1554, 0.3628]], "relaxed_in": "r²SCAN", "starting_structure": "a calculated one from the Materials Project"}, "values": {"binding_energy_from_the_valence_band_top_eV": 1022.01, "binding_energy_shift_eV": 0.21, "initial_state_part_eV": -0.76, "screening_part_eV": 0.97, "counted_from": "the valence band's top", "reference_counted_from": "the Fermi level"}, "ground_state": {"method": "r²SCAN", "program": "our DFT code", "energy_above_hull_meV_per_atom": 10, "magnetic_order": "none"}, "notes_on_the_results": {"notes": ["The remaining notes are on the crystal's structure and ground state.", "Another structure of this formula, a measured one (COD 4328658) in space group I-4, lies 8 meV per atom below the crystal."]}, "run_times": {"this_property": ["Our DFT code, r²SCAN DFPT permittivity and Born charges with their ground state (16 atoms, 96 k-points, further k-points of its own for the field's response): 1.8 min on 16 vCPUs (AMD EPYC).", "pydefect, image-charge correction: 2 s on 4 vCPUs (AMD EPYC).", "Its runs, timed or not, include those on its reference."]}}